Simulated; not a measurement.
{"formula": "AgZnGa", "space_group": "C2/m", "property": "orbital make-up of the electronic states", "method": {"name": "r²SCAN, with Löwdin's projections of the states", "program": "our DFT code", "known_error": "In our tests on 61 crystals, our DFT code and VASP agreed within 0.05 eV on a centre and 1 point on a share nine times in ten, but another choice of orbitals often changes a share by 10 to 60% of itself, and typically moves a centre by 0.1 eV, or by 0.3 for an early metal's d and 0.7 for a metal's p."}, "notes": ["Our DFT code projects the states on free atoms' orbitals, made orthogonal by Löwdin's method, and our own script averages over energy, so counts and shares are approximate.", "A shell's centre is the mean energy of the middle 80% of its filled states, over all its element's atoms, and its marks are the means around their 10% and 90% points. Its count includes its share of the bonds, so a formally empty shell has one too.", "In our tests against measurement (in arXiv:1505.05245 and arXiv:2007.11150), r²SCAN put the d states of Zn and Cd 1.6 to 3.2 eV too high.", "Energies are from the Fermi level, and states are counted down to −12 eV, or −17 for Zn 3d, Ga 4s and Ga 4p. A shell may have gaps between its marks, so its centre is a mean and needn't be a level. Weight in a distant band can pull a mark far out, and the centre too.", "Densities of states are of both spins, and are converged to about 5%, except beside narrow peaks and in dips. Those at the Fermi level are averaged over about 0.1 eV, so beside a steep edge they take in its tail.", "The rest of the states lies in shells that aren't named, such as most elements' outer s, or in no orbital, as between the atoms. Most metals' empty p shells aren't projected on, so their neighbours' counts and shares take in part of that weight."], "structure": {"cell": {"a": 8.638, "b": 3.965, "c": 6.441, "beta": 110.97}, "sites": [["Ag", "4i", 0.1224, 0, 0.4067], ["Zn", "4i", 0.3893, 0, 0.2805], ["Ga", "4i", 0.3396, 0, 0.8662]], "relaxed_in": "r²SCAN", "starting_structure": "a calculated one from the Alexandria database"}, "values": {"filled_shells": {"Ag 4d": {"electrons_per_atom": 9.8, "centre_eV": -5.32, "lower_mark_eV": -6.7, "upper_mark_eV": -4.2}, "Zn 3d": {"electrons_per_atom": 10.0, "centre_eV": -7.75, "lower_mark_eV": -8.1, "upper_mark_eV": -7.1}, "Ga 4s": {"electrons_per_atom": 1.5, "centre_eV": -6.08, "lower_mark_eV": -9.3, "upper_mark_eV": -1.4}, "Ga 4p": {"electrons_per_atom": 2.6, "centre_eV": -3.38, "lower_mark_eV": -7.7, "upper_mark_eV": -0.5}}, "states_at_the_fermi_level_per_eV_per_atom": 0.29, "mean_states_per_eV_per_atom_in_ranges_from_the_fermi_level": {"−1.5 to 0 eV": 0.32, "−0.3 to 0 eV": 0.31, "0 to 0.3 eV": 0.27, "0 to 1.5 eV": 0.25}, "shares_at_the_fermi_level_percent": {"Ga 4p": 53, "Ga 4s": 9, "Ag 4d": 6, "Zn 3d": 1, "the rest": 31}, "states_at_the_fermi_level_per_eV_per_atom_of_its_element": {"Ag 4d": 0.051, "Zn 3d": 0.01, "Ga 4s": 0.079, "Ga 4p": 0.46}}, "ground_state": {"method": "r²SCAN", "program": "our DFT code", "energy_above_hull_meV_per_atom": 84, "magnetic_order": "none"}, "notes_on_the_results": {"notes": ["Within 1.5 eV of the Fermi level the density of states, per eV and atom and averaged over about 0.1 eV, is highest (0.36) at −0.60 eV. Within 1.5 eV of the Fermi level it is lowest (0.24) at +0.85 eV.", "The remaining notes are on the crystal's structure and ground state.", "Another structure of this formula, one from Alexandria in space group P3m1, lies 14 meV per atom below the crystal."]}, "run_times": {"this_property": ["Our DFT code, r²SCAN single point with density of states (6 atoms, 600 k-points, 3,564-point k-mesh for the density of states): 14 s on 16 vCPUs (AMD EPYC)."]}}